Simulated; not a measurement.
{"formula": "Zr5Hg3", "space_group": "P4/mmm", "property": "optical response and colour of a metal", "method": {"name": "r²SCAN", "program": "dft", "known_error": "In our tests on 21 metals, its reflectance near 633 nm missed the measured one by 4 percentage points in the median, but by 19 to 28 in copper, TiN and AuAl₂, and in an earlier test by 38 in VN."}, "notes": ["The spectrum is that of independent particles, without local fields or spin–orbit coupling. The free electrons' damping isn't calculated, but taken as 0.1 eV. The transitions between bands are smeared by 0.1 eV, and their lifetimes, which would smooth peaks and dips, are left out.", "A reflectance is a flat surface's at normal incidence, and the colour is that of its mirror reflection in daylight. They and ε are means over polarisations. The film is free-standing and has that mean ε, and the sunlight is AM1.5G. The sphere is far smaller than the wavelength, and a value for a range is a mean over photon energy.", "These are the figures of the magnetic order that is given, and can change much with that order. The plasma energy and colour can be far off if the moments are false.", "The lowest plasmon is taken as the first energy at which ε₁ rises through zero with an ε₂ under 2, or under 5 if that zero is sharp. The strongest peak of energy loss can lie far higher. Over 8 eV ε₁ often grazes zero, so the plasmon can be many eV wide, and another zero could have counted. Its energy hasn't been tested against measurement."], "caution": "The crystal's structure or ground state is in some doubt; see the notes after the results.", "structure": {"cell": {"a": 3.185, "c": 17.297}, "sites": [["Zr", "1a", 0, 0, 0], ["Zr", "2g", 0, 0, 0.2457], ["Zr", "2h", 0.5, 0.5, 0.3751], ["Hg", "1b", 0, 0, 0.5], ["Hg", "2h", 0.5, 0.5, 0.1208]], "relaxed_in": "r²SCAN", "starting_structure": "a calculated one from the Alexandria database"}, "values": {"unscreened_plasma_energy_of_free_electrons_eV": 3.81, "least_unscreened_plasma_energy_over_polarisations_eV": 2.68, "polarisation_of_plasmon_and_onset": "across c", "lowest_plasmon_eV": 13.58, "interband_onset_eV": null, "reflectance_percent": {"450 nm": 51, "550 nm": 53, "633 nm": 53, "650 nm": 53}, "permittivity_at_633_nm": {"ε1": 1.9, "ε2": 19}, "interband_ε2": {"0.5 eV": 58, "0.75 eV": 37, "1 eV": 34, "1.25 eV": 27, "1.5 eV": 25, "2 eV": 19, "3 eV": 15, "5 eV": 8.4}, "colour_CIELAB": {"L*": 78, "a*": 0, "b*": 2, "C*": 2}, "sunlight_absorbed_by_an_opaque_piece_percent": 42, "daylight_through_a_10_nm_film_percent": 24, "width_of_hyperbolic_range_eV": 0.0, "absorption_of_a_small_sphere_in_water_um2_per_um3": {"400 to 700 nm": 15, "700 to 1350 nm": 5.5}, "mean_interband_ε2_from_800_to_2500_nm": 34}, "ground_state": {"method": "r²SCAN", "program": "dft", "energy_above_hull_meV_per_atom": 20, "magnetic_order": "ferromagnetic", "kind_of_order_is_decided_in_this_method": false}, "notes_on_the_results": {"notes": ["The free electrons' plasma energy is 3.81 eV (4.3 across c and 2.7 along c). The plasmon is given for light polarised across c, where the crystal conducts best. That polarisation's ε₁ first rises through zero at 1.52 eV, but with an ε₂ of 20 that is too damped to count as a plasmon. The lowest zero that is sharp, or has little loss, is the plasmon at 13.58 eV.", "For light polarised across c, the ε₂ of the transitions between bands is already over 1 at 0.3 eV, the lowest energy that is looked at, so no onset is given. A clear window, in which it stays under 1 just above the plasmon, is looked for only where the plasmon lies under 5 eV.", "At 633 nm, by axis, ε is 5.7 + 19i across c and −5.6 + 18i along c. Depending on the polarisation, it reflects 49% across c and 59% along c, a contrast of 10 points.", "The absorption of a small sphere of it in water has no strong, clear peak between 0.5 and 5 eV, but rises to 63 μm² per μm³ by 5 eV. The sphere's plasmon needs ε₁ near −3.5 and a small ε₂.", "From 1.53 eV to 2.85 eV, ε₁ is negative for one polarisation and positive for another, and that is the widest of several such stretches. But to count as hyperbolic it has to be larger in size than ε₂ in both, and no such range is 0.05 eV wide. Within that stretch it comes nearest at 1.96 eV, where ε is 5.7 + 19i across c and −5.6 + 18i along c.", "The remaining notes are on the crystal's structure and ground state.", "The magnetic order is undecided, since the lowest states are too close to rank with confidence. DFT often gives a metal weak moments that the real one lacks, so this one's may not be real.", "The moments vanish in a run with spin–orbit coupling, so the magnetic order that is given may exist only without it."]}, "run_times": {"this_property": ["r²SCAN single point with independent-particle optics (8 atoms, 484 k-points, 242-point k-mesh for the optics, 138 bands, k·p interpolation between the k-points, spin-polarised): 86 s on 4 vCPUs (AMD EPYC)."]}}